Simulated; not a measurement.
{"step": "Sc(C2H5)Br2* → ScBr2* + C2H5*", "face": "Al₃Sc(111)", "about": "Part of a network of reactions for the thermal atomic layer deposition of Al3Sc on itself. The slab was cut from the crystal at rev-vdW-DF2's lattice (a = 4.094 Å), and is 7.3 Å thick, with its lowest 50% of atoms held and Al and Sc outermost. In rev-vdW-DF2 it had the lowest surface energy of 9 endings of 5 low-index faces that aren't polar, each in its smallest cell, at chemical potentials midway between those of the film's equilibria with its two neighbouring solids. In rev-vdW-DF2's tests of this slab with Cl, CO and an adatom, a finer k-mesh than the energies' moved an energy of adsorption by up to 0.03 eV (2.3%), a wider cell (where the site was the same) by 0.04 eV (2.8%), and more held layers by 0.11 eV (7.6%), where the percentages are of those energies' mean size.", "method": "Plane-wave PAW DFT in our DFT code. rev-vdW-DF2 made the structures and vibrations, from starts that learned potentials proposed, and r²SCAN+rVV10, optB88-vdW and RPBE are single points on those structures. optB88-vdW is close kin to rev-vdW-DF2, so their agreement shows little, and RPBE has no dispersion, so it binds large fragments too weakly. A star marks what is adsorbed. Each fragment is alone in its cell on a clean face, where a film that grows is crowded and rough. Energies are electronic, with no zero-point energy unless they say so. The slab is Al48Sc16, with its lowest 32 atoms held, in a cell of 1.16 nm² by 25 Å, with a dipole correction. Its k-mesh is 2×2 shifted for structures and 3×3 shifted for energies, which are extrapolated from a Gaussian smearing of 0.2 eV. Each energy had a search for lower electronic states. rev-vdW-DF2's also tested for a magnet, and the other methods have spin only where it found one. Wavenumbers are with the slab held still, so by the reduced mass the stretch of a bond to one of its atoms is too low, by up to about half where that atom is much the lighter. Reactants and products are each at their lowest found, and apart, from runs that aren't among those timed here. Atoms count as bonded within 1.22 times the sum of their covalent radii plus 0.1 Å, and hollows of different stacking aren't told apart.", "search": "The learned potential PET-MAD began 18 scans and 40 guesses with the bonds half made, and refined the lowest, which it also tried at 24 other places. Another learned potential climbed from 32 copies of the lowest tops. DFT tried 3 of the lowest paths, and a lower one may exist. Moves between sites and conformers are taken to be faster than the step. One calculator jumped between all these structures, which is the likely cause of any warning on its trajectory's energy.", "known_errors": ["Against 15 barriers of small molecules on Ru, Rh, Ir and NiAl, derived from measurements (three are those of functionals that match molecular beams, one of them RPBE), the mean absolute error was 0.41 eV (46% of the mean size) in rev-vdW-DF2, 0.50 (55%) in r²SCAN+rVV10, 0.35 (39%) in optB88-vdW and 0.16 (18%) in RPBE. On average rev-vdW-DF2 put the 7 from the gas 0.56 eV (77%) too low, the 5 splittings on the surface 0.29 eV (31%) too low and the 3 recombinations 0.28 eV (22%) too high. In rev-vdW-DF2, 29 differences between them of over 0.2 eV (0.87 on average) were 58% off, and 86% had the right sign. So rev-vdW-DF2 missed our pass mark (0.2 eV and 25%, with differences under 50% off and 85% right in sign). RPBE met it. Trends between faces are barely tested. No measured case had a halogen, a precursor or a large ligand, or was on Mo or a silicide.", "In all 26 whole reactions that were checked against tabulated enthalpies (of metal halides, carbonyls and RuO₄), all four methods put the way from the gaseous precursor to the film too far uphill, by a mean 1.6 to 1.9 eV a molecule (47% to 57% of the mean size). Their spread doesn't show this error, and how it's shared among the steps is unknown.", "A random 162 steps were searched again on PET-MAD alone, about three times as hard and from another seed. In rev-vdW-DF2 its top was over 0.1 eV lower (about 14% of a typical barrier) in 24, and that much higher in 11. Only 10 of the lower ones were converged saddles that lead to the products, and those were at most 0.5 eV lower.", "As a test of the program alone, VASP made r²SCAN+rVV10 single points on the same structures for 1099 steps of smaller fragments without spin. Its barriers differed from our DFT code's by a mean 0.004 eV (0.6% of their mean size), and by at most 0.03."], "outcome": "The top is a saddle that was converged on DFT's forces, with a negative curvature along its mode. DFT relaxations from its two sides gave the structures before and after it. Those could stop at 0.05 eV/Å, so either may be a shelf and no true minimum.", "top_above_the_reactants_eV": {"rev-vdW-DF2": 0.53, "r²SCAN+rVV10": 0.58, "optB88-vdW": 0.58, "RPBE": 0.58, "range": "0.05 eV, 9% of their mean size (0.05 eV without RPBE)"}, "reaction_energy_eV": {"rev-vdW-DF2": 0.11, "r²SCAN+rVV10": 0.07, "optB88-vdW": 0.17, "RPBE": 0.11, "range": "0.10 eV, 87% of their mean size (0.10 eV without RPBE)", "signs": "agree"}, "rates": {"about": "By transition-state theory, at kT/h over the highest in free energy of the top and the two sides, with no tunnelling, diffusion or count of equivalent paths. Where two fragments meet, a constant is per site, and is to be multiplied by both coverages. The adsorbate's atoms vibrate harmonically on a rigid slab, with imaginary modes and those under 50 cm⁻¹ raised to that, which understates the entropy of what is loosely bound.", "°C": [200, 300, 400], "forward": {"rev-vdW-DF2_zero_point_change_to_the_top_eV": -0.02, "rev-vdW-DF2_prefactor_over_the_top_at_300_°C_per_s": "4.4e+12", "log10_rate_constant_per_s": {"rev-vdW-DF2": [7.2, 8.2, 8.9], "r²SCAN+rVV10": [6.7, 7.8, 8.5], "optB88-vdW": [6.7, 7.8, 8.5], "RPBE": [6.7, 7.7, 8.5], "range": [0.5, 0.5, 0.4], "range_without_RPBE": [0.5, 0.4, 0.4]}}, "backward": {"rev-vdW-DF2_zero_point_change_to_the_top_eV": -0.04, "rev-vdW-DF2_prefactor_over_the_top_at_300_°C_per_s": "1.7e+13", "log10_rate_constant_per_s": {"rev-vdW-DF2": [9.2, 9.9, 10.4], "r²SCAN+rVV10": [8.2, 9.1, 9.8], "optB88-vdW": [9.3, 10.0, 10.5], "RPBE": [8.6, 9.4, 10.0], "range": [1.1, 0.9, 0.7], "range_without_RPBE": [1.1, 0.9, 0.7]}}}, "in_rev-vdW-DF2": {"apart": {"Sc(C2H5)Br2*": "Sc to 3 Al and 1 Sc; Br to 1 Sc (×2); C to 1 Sc; H to 1 Sc", "ScBr2*": "Sc to 3 Al and 2 Sc; Br to 1 Sc (×2)", "C2H5*": "C to 1 Al and 1 Sc; C to 1 Sc"}, "along_the_path": {"before": {"eV_against_the_top_on_the_structures_mesh": -0.28, "parting_Sc1–C4_Å": 2.28, "bonded": "Sc to 3 Al and 1 Sc; Br to 1 Sc (×2); C to 1 Al"}, "top": {"eV_against_the_top_on_the_structures_mesh": 0.0, "parting_Sc1–C4_Å": 3.03, "bonded": "Sc to 3 Al and 1 Sc; Br to 1 Sc (×2); C to 1 Sc (×2); H to 1 Sc"}, "after": {"eV_against_the_top_on_the_structures_mesh": -0.33, "parting_Sc1–C4_Å": 4.15, "bonded": "Sc to 3 Al and 2 Sc; Br to 1 Sc (×2); C to 1 Al and 1 Sc; C to 1 Sc; H to 1 Sc"}}, "at_the_top": {"bonds_to_the_slab_Å": {"Sc1–Al(s)": [2.73, 2.87, 2.88], "Sc1–Sc(s)": [3.7], "Br2–Sc(s)": [2.85], "Br3–Sc(s)": [2.82], "C4–Sc(s)": [2.46], "C7–Sc(s)": [2.64], "H9–Sc(s)": [2.15]}, "own_bonds_Å": {"Sc1–Br2": 2.59, "Sc1–Br3": 2.6, "Sc1–H5": 2.24, "C4–C7": 1.53}, "bader_charge_e": -0.63, "bader_charges_e": {"Sc1": 1.41, "Br2": -0.7, "Br3": -0.69, "C4": -0.47, "C7": -0.04}, "work_function_eV": {"clean": 4.43, "with_it": 4.15}, "d_band_centre_of_the_bonded_atoms_when_clean_eV": 1.95, "largest_move_of_a_slab_atom_Å": 0.28, "wavenumbers_cm-1": "102i 33 41 57 70 79 85 92 98 137 177 228 246 251 353 543 835 918 986 1077 1109 1359 1386 1420 1508 2576 2748 2927 2935 3010", "structure_Å": "Sc1 0.00 0.00 2.00; Br2 0.23 -2.45 2.81; Br3 -2.07 1.36 2.78; C4 1.72 2.49 1.96; H5 0.81 2.04 2.43; H6 1.56 3.55 2.22; C7 2.99 1.96 2.64; H8 2.77 1.28 3.48; H9 3.69 1.34 2.01; H10 3.62 2.78 3.02; Sc(s) -2.62 1.74 0.04; Al(s) 0.21 1.76 -0.25; Al(s) 1.73 -0.73 -0.18; Al(s) -1.27 -0.76 -0.29; Sc(s) 0.22 -3.17 0.06; Sc(s) 3.04 1.79 0.01"}}, "run_times": ["a search for a fragment's poses with the learned potential PET-MAD (74 atoms): 494 s on 16 vCPUs (AMD EPYC).", "a search for a step's saddles with the learned potential PET-MAD (74 atoms): 946 s on 16 vCPUs (AMD EPYC).", "rev-vdW-DF2 search for a saddle and its ends in our DFT code, with the learned potential PET-MAD choosing the steps, 3 runs (74 atoms): 217 to 699 s each on 16 vCPUs (AMD EPYC, Intel Xeon).", "rev-vdW-DF2 relaxation of a slab in our DFT code (64 atoms): 17 s on 16 vCPUs (AMD EPYC).", "rev-vdW-DF2 single point on a slab in our DFT code, with a search for lower electronic states, 3 runs (64 to 74 atoms): 14 to 161 s each on 16 vCPUs (AMD EPYC).", "r²SCAN+rVV10 single point on a slab in our DFT code, with a search for lower electronic states, 2 runs (64 to 74 atoms): 59 to 134 s each on 16 vCPUs (AMD EPYC, Intel Xeon).", "optB88-vdW single point on a slab in our DFT code, with a search for lower electronic states, 2 runs (64 to 74 atoms): 23 to 59 s each on 16 vCPUs (AMD EPYC).", "RPBE single point on a slab in our DFT code, with a search for lower electronic states, 2 runs (64 to 74 atoms): 12 to 79 s each on 16 vCPUs (AMD EPYC, Intel Xeon).", "searches for saddles and their ends with a learned potential, and not DFT (74 atoms): 20 s on one shared H100.", "rev-vdW-DF2 force constants of an adsorbate by finite differences in our DFT code, 2 runs (74 atoms): 226 to 243 s each on 16 vCPUs (AMD EPYC)."]}